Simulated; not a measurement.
{"series": "CNH* → NH* + C* on Rh(111)", "what_changes": "the layer that covers the face", "about": "These values are gathered from the members' own records, and the series may have further members that aren't given here. A pair of members is compared in the methods that have both. The methods disagree on it if two put it in opposite orders, each by more than any stated margin, and it's otherwise too close to tell if one is within that margin. Signs are counted likewise. A percentage is null where the mean size is within the margin. Agreement between methods doesn't show that they're right.", "quantities": [{"quantity": "the top above the reactants, in eV", "methods_and_checks": ["Plane-wave PAW DFT. rev-vdW-DF2 made the structures and vibrations, from starts that learned potentials proposed, and r²SCAN+rVV10, optB88-vdW and RPBE are single points on those structures. optB88-vdW is close kin to rev-vdW-DF2, so their agreement shows little. RPBE has no dispersion, so it binds large fragments too weakly, to the slab and to each other. A star marks what is adsorbed. Energies are electronic, with no zero-point energy unless they say so. PET-MAD ran with D3 dispersion. A covered cell keeps its whole layer, and no barrier to getting through that is counted. Against 15 barriers of small molecules on Ru, Rh, Ir and NiAl, derived from measurements (three are those of functionals that match molecular beams, one of them RPBE), the mean absolute error was 0.41 eV (46% of the mean size) in rev-vdW-DF2, 0.50 (55%) in r²SCAN+rVV10, 0.35 (39%) in optB88-vdW and 0.16 (18%) in RPBE. On average rev-vdW-DF2 put the 7 from the gas 0.56 eV (77%) too low, the 5 splittings on the surface 0.29 eV (31%) too low and the 3 recombinations 0.28 eV (22%) too high. In rev-vdW-DF2, 29 differences between them of over 0.2 eV (0.87 on average) were 58% off, and 86% had the right sign. So rev-vdW-DF2 missed our pass mark (0.2 eV and 25%, with differences under 50% off and 85% right in sign). RPBE met it. Trends between faces are barely tested. No measured case had a halogen, a precursor or a large ligand, or was on Mo or a silicide. That check is of clean faces. Among spectators only two values were checked, water's binding among O on Ru and CO's barrier to burning among O on Rh (with 0.44 of a layer, against the measured 0.5), and the mean absolute error was 0.18 eV (20% of the mean size) in rev-vdW-DF2, 0.33 (37%) in r²SCAN+rVV10, 0.18 (21%) in optB88-vdW and 0.27 (30%) in RPBE. These are too few for a pass."], "members": [{"member": "none", "rev-vdW-DF2": 1.43, "r²SCAN+rVV10": 1.35, "optB88-vdW": 1.55, "RPBE": 1.73}, {"member": "C*, 4 in the cell, or 4.0 a nm²", "note": "Its own record lists doubts. ", "rev-vdW-DF2": 1.92, "r²SCAN+rVV10": 1.88, "optB88-vdW": 2.02, "RPBE": 2.15}], "agreement": {"margin": 0.05, "all methods but RPBE": {"on_each_member's_sign": {"agree": 2, "disagree": 0}, "on_each_pair's_order": {"agree": 1, "disagree": 0}}, "all methods": {"on_each_member's_sign": {"agree": 2, "disagree": 0}, "on_each_pair's_order": {"agree": 1, "disagree": 0}}, "r²SCAN+rVV10 against rev-vdW-DF2": {"on_each_member's_sign": {"agree": 2, "disagree": 0}, "on_each_pair's_order": {"agree": 1, "disagree": 0}, "mean_difference": -0.06, "mean_absolute_difference_as_percent_of_the_mean_size": 3.6, "mean_absolute_difference_in_changes_between_members_as_percent_of_their_mean_size": 8.2}, "optB88-vdW against rev-vdW-DF2": {"on_each_member's_sign": {"agree": 2, "disagree": 0}, "on_each_pair's_order": {"agree": 1, "disagree": 0}, "mean_difference": 0.11, "mean_absolute_difference_as_percent_of_the_mean_size": 6.6, "mean_absolute_difference_in_changes_between_members_as_percent_of_their_mean_size": 4.1}, "RPBE against rev-vdW-DF2": {"on_each_member's_sign": {"agree": 2, "disagree": 0}, "on_each_pair's_order": {"agree": 1, "disagree": 0}, "mean_difference": 0.265, "mean_absolute_difference_as_percent_of_the_mean_size": 15.8, "mean_absolute_difference_in_changes_between_members_as_percent_of_their_mean_size": 14.3}}}]}